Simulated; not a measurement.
{"formula": "CsPuCl14", "space_group": "C2", "property": "magnetic ground state among collinear orders", "method": {"name": "r²SCAN+rVV10", "program": "dft", "known_error": "On compounds of Ce, Yb and the actinides in our tests, it told rightly whether a magnet has a net moment or is an antiferromagnet in 29 of 41, and gave moments to 30 of 43 that have no magnetic order."}, "notes": ["The moments are spins alone, and a site's is that within a sphere whose radius is about 0.4 of its atom's shortest bond.", "A label such as Cl3 counts that element's sites, in the structure's order.", "The values with spin–orbit coupling rest on a further run, with no atom moved and the spins started along c. All the others leave it out. A small change in an actinide's spin doesn't show that the coupling matters little.", "The polarisation is averaged over about 0.1 eV.", "A partly filled 5f shell has several states in r²SCAN, and a calculation can end in one that is up to 0.1 eV per atom above the lowest, with another gap and another ranking of the magnetic orders.", "The moments on plutonium are the spins alone, without the orbital moment, which opposes the spin and is usually as large or larger. The real moments on plutonium, and their order, may be quite different, or they may vanish.", "r²SCAN+rVV10 can give a metal moments that are too large, or that the real one lacks, and can choose the wrong order."], "caution": "Some of these results are doubtful; see the notes after them.", "values": {"magnetic_order": "ferromagnetic", "kind_of_order_is_decided_in_this_method": false, "net_moment_μB_per_formula_unit": 2.67, "magnetisation_T": 0.064, "site_moments_μB": {"Pu": 3.12, "Cl3": -0.04, "Cl4": -0.08, "Cl6": -0.05, "Cl7": -0.06}, "spin_polarisation_at_fermi_level_percent": 65, "with_spin_orbit": {"sizes_of_spin_moments_μB": {"Pu": 2.91}, "net_spin_moment_μB_per_formula_unit": 2.67}, "without_it_on_the_same_k_points": {"sizes_of_spin_moments_μB": {"Pu": 3.13}, "net_spin_moment_μB_per_formula_unit": 2.81}, "list_of_orders": [{"order": "spins opposed in none of the Pu–Pu pairs at 7.53 Å and all at 8.47 Å", "energy_meV_per_magnetic_atom": -0.6}, {"order": "parallel spins", "energy_meV_per_magnetic_atom": 0}, {"order": "spins opposed in all of the Pu–Pu pairs at 7.53 Å and all at 8.47 Å", "energy_meV_per_magnetic_atom": 3.2}, {"order": "spins opposed in all of the Pu–Pu pairs at 7.53 Å and half at 8.47 Å", "energy_meV_per_magnetic_atom": 5.6}]}, "structure": {"cell": {"a": 9.288, "b": 14.278, "c": 7.409, "beta": 100.44}, "sites": [["Cs", "2a", 0, 0, 0], ["Pu", "2a", 0, 0.6721, 0], ["Cl", "2b", 0, -0.054, 0.5], ["Cl", "2b", 0, 0.4494, 0.5], ["Cl", "4c", 0.055, 0.2297, 0.7979], ["Cl", "4c", 0.104, 0.6748, 0.3326], ["Cl", "4c", 0.1288, 0.1803, 0.3586], ["Cl", "4c", 0.1843, 0.7964, 0.9499], ["Cl", "4c", 0.1584, 0.5408, 0.9319], ["Cl", "4c", 0.2546, 0.9144, 0.4916]], "relaxed_in": "r²SCAN+rVV10", "starting_structure": "a calculated one from the Alexandria database"}, "ground_state": {"method": "r²SCAN+rVV10", "program": "dft", "energy_above_hull_meV_per_atom": 114}, "notes_on_the_results": {"notes": ["By their coarse meshes of k-points, the list's energies can be several meV off.", "The crystal's relaxation moved far from the starting structure.", "The magnetic order is undecided, since the lowest states are too close to rank with confidence. One of them has opposed spins and no net moment, and the values are for another.", "This is the lowest state found from ten collinear starts. The list's distances and energies, per Pu, are from rougher runs with fewer k-points, on the structure to which parallel spins first relaxed. With the two compared states relaxed and with the full k-points, the best other state lies 0.5 meV per Pu higher. The list leaves out further states, from +7.5 up.", "r²SCAN puts the filled 5f levels of plutonium too high and the empty ones too low, which can close a gap, and then makes its magnetic order and spin polarisation unreliable. Such salts are usually insulators, so the real crystal may well have a gap."]}}